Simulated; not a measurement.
{"formula": "TiAu3Al2", "space_group": "P6_3/mmc", "property": "magnetic ground state among collinear orders", "method": {"name": "r²SCAN", "program": "dft", "known_error": "On metals with no moment on V to Ni or in an f shell in our tests, it told rightly whether a magnet has a net moment or is an antiferromagnet in 4 of 7, gave moments to 7 of 18 that have no magnetic order, and made weak magnets' moments several times too large. Its competing phases and elements may have used any of our builds. Put on one zero, their energies agreed within 0.13 meV per atom in nine of ten, but about one magnetic run in fifty ended in another state."}, "notes": ["The moments are spins alone, and a site's is that within a sphere whose radius is about 0.4 of its atom's shortest bond.", "The values with spin–orbit coupling rest on a further run, with no atom moved and the spins started along c. All the others leave it out.", "r²SCAN can give a metal moments that are too large, or that the real one lacks, and can choose the wrong order."], "caution": "Some of these results are doubtful; see the notes after them.", "structure": {"cell": {"a": 4.391, "c": 12.014}, "sites": [["Ti", "2b", 0, 0, 0.25], ["Au", "2a", 0, 0, 0], ["Au", "4f", "1/3", "2/3", 0.1339], ["Al", "4f", "1/3", "2/3", 0.5997]], "relaxed_in": "r²SCAN", "starting_structure": "a calculated one from the Alexandria database"}, "values": {"magnetic_order": "antiferromagnetic", "kind_of_order_is_decided_in_this_method": true, "net_moment_μB_per_formula_unit": 0.0, "site_moments_μB": {"Ti": [0.93, -0.93]}, "with_spin_orbit": {"sizes_of_spin_moments_μB": {"Ti": 0.85}}, "without_it_on_the_same_k_points": {"sizes_of_spin_moments_μB": {"Ti": 0.88}}, "list_of_orders": [{"order": "spins opposed in 2/3 of the Ti–Ti pairs at 4.40 Å and half at 5.97 Å", "energy_meV_per_magnetic_atom": -14.8}, {"order": "the ground state's order (spins opposed in 2/3 of the Ti–Ti pairs at 4.40 Å and all at 5.97 Å)", "energy_meV_per_magnetic_atom": -14.4}, {"order": "parallel spins (0.6 μB on Ti)", "energy_meV_per_magnetic_atom": 0}, {"order": "spins opposed in 2/3 of the Ti–Ti pairs at 4.40 Å and none at 5.97 Å", "energy_meV_per_magnetic_atom": 2.3}]}, "ground_state": {"method": "r²SCAN", "program": "dft", "energy_above_hull_meV_per_atom": 88}, "notes_on_the_results": {"notes": ["By their coarse meshes of k-points, the list's energies can be several meV off.", "Spins are opposed in 2/3 of the Ti–Ti pairs at 4.39 Å and in all at 6.01 Å. The spins form alternating (102) layers, 3.2 Å apart.", "This is the lowest state found from seven collinear starts. The list's distances and energies, per Ti, are from rougher runs with fewer k-points, on the structure relaxed from parallel spins. With the two compared states relaxed and with the full k-points, this state lies 19.6 meV per Ti below parallel spins. The order that is lowest in the list has no final run to set against this one, so the pattern of the opposed spins is in doubt. The list leaves out further states, from +7.0 up."]}}